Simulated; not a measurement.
{"formula": "NdPdZn", "space_group": "P-62m", "property": "optical response and colour of a metal", "method": {"name": "r²SCAN", "program": "our DFT code", "known_error": "In our tests on 21 metals, its reflectance near 633 nm missed the measured one by 4 percentage points in the median, but by 19 to 28 in copper, TiN and AuAl₂, and in an earlier test by 38 in VN."}, "notes": ["The spectrum is that of independent particles, without local fields or spin–orbit coupling. The free electrons' damping isn't calculated, but taken as 0.1 eV. The transitions between bands are smeared by 0.1 eV, and their lifetimes, which would smooth peaks and dips, are left out.", "A reflectance is a flat surface's at normal incidence, and the colour is that of its mirror reflection in daylight. They and ε are means over polarisations. The film is free-standing and has that mean ε, and the sunlight is AM1.5G. The sphere is far smaller than the wavelength, and a value for a range is a mean over photon energy. The dip is the lowest clear local minimum from 390 to 750 nm, and its place is only rough.", "The lowest plasmon is taken as the first energy at which ε₁ rises through zero with an ε₂ under 2, or under 5 if that zero is sharp. The strongest peak of energy loss can lie far higher. Over 8 eV ε₁ often grazes zero, so the plasmon can be many eV wide, and another zero could have counted. Its energy hasn't been tested against measurement.", "The remaining notes are on the crystal's structure and ground state.", "A real form can lie above another if it is made at high pressure or temperature. DFT can also misrank two forms, as r²SCAN puts rutile above anatase, and hcp Co above bcc."], "caution": "The crystal's structure or ground state is in some doubt; see the notes after the results.", "values": {"unscreened_plasma_energy_of_free_electrons_eV": 3.71, "least_unscreened_plasma_energy_over_polarisations_eV": 3.22, "polarisation_of_plasmon_and_onset": "along c", "lowest_plasmon_eV": 12.24, "interband_onset_eV": null, "reflectance_percent": {"450 nm": 48, "550 nm": 56, "633 nm": 56, "650 nm": 57}, "permittivity_at_633_nm": {"ε1": -4.2, "ε2": 16}, "dip_in_reflectance": {"wavelength_nm": 410, "reflectance_percent": 43}, "interband_ε2": {"0.5 eV": 98, "0.75 eV": 57, "1 eV": 39, "1.25 eV": 22, "1.5 eV": 19, "2 eV": 16, "3 eV": 10, "5 eV": 5.8}, "plasmonic_quality_−ε1/ε2_at_633_nm": 0.27, "colour_CIELAB": {"L*": 79, "a*": -2, "b*": 7, "C*": 8}, "sunlight_absorbed_by_an_opaque_piece_percent": 38, "daylight_through_a_10_nm_film_percent": 29, "width_of_hyperbolic_range_eV": 0.0, "absorption_of_a_small_sphere_in_water_um2_per_um3": {"400 to 700 nm": 21, "700 to 1350 nm": 5.8}, "mean_interband_ε2_from_800_to_2500_nm": 42}, "structure": {"cell": {"a": 7.394, "c": 3.961}, "sites": [["Nd", "3f", 0.4094, 0, 0], ["Pd", "1a", 0, 0, 0], ["Pd", "2d", "1/3", "2/3", 0.5], ["Zn", "3g", 0.76, 0, 0.5]], "relaxed_in": "r²SCAN", "starting_structure": "a calculated one from the Materials Project"}, "ground_state": {"method": "r²SCAN", "program": "our DFT code", "energy_above_hull_meV_per_atom": 12, "magnetic_order_without_4f_moments": "none"}, "notes_on_the_results": {"notes": ["Our DFT code found the electrons' ground state again for the spectrum, with its own PAW datasets, at the structure that an earlier build had relaxed. The spectrum's ε₁ includes, at each photon energy, the part from the empty bands above those that are summed, and from the atoms' cores where their datasets allow that.", "The free electrons' plasma energy is 3.71 eV (3.2 across c and 4.5 along c). The plasmon is given for light polarised along c, where the crystal conducts best. That polarisation's ε₁ first rises through zero at 2.91 eV, but with an ε₂ of 9.4 that is too damped to count as a plasmon. The lowest zero that is sharp, or has little loss, is the plasmon at 12.24 eV.", "For light polarised along c, the ε₂ of the transitions between bands is already over 1 at 0.3 eV, the lowest energy that is looked at, so no onset is given. A clear window, in which it stays under 1 just above the plasmon, is looked for only where the plasmon lies under 5 eV.", "At 633 nm, depending on the polarisation, it reflects 54% across c and 58% along c, a contrast of 4 points.", "The absorption of a small sphere of it in water has no strong, clear peak between 0.5 and 5 eV, but rises to 88 μm² per μm³ by 5 eV. The sphere's plasmon needs ε₁ near −3.5 and a small ε₂.", "From 2.92 eV to 3.33 eV, ε₁ is negative for one polarisation and positive for another. But to count as hyperbolic it has to be larger in size than ε₂ in both, and no such range is 0.05 eV wide. Within that stretch it comes nearest at 3.16 eV, where ε is −1.6 + 10i across c and 1.9 + 12i along c.", "The 4f electrons of Nd are held in the core, so their absorption is missing.", "The remaining notes are on the crystal's structure and ground state.", "The crystal lies 12 meV per atom above another structure of this formula, one built by analogy with a form of CePdZn, in space group Pnma.", "Nd is calculated as trivalent, with its 4f electrons held in the core, so their moment and levels are left out. For the structure and ground state, its PAW file is pslibrary's, regenerated with an added f projector that was set by agreement with VASP."]}, "run_times": {"this_property": ["Our DFT code, r²SCAN single point with independent-particle optics (9 atoms, 396 k-points, 86 empty bands, k·p interpolation between the k-points): 20 s on 16 vCPUs (Intel Xeon)."]}}